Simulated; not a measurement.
{"formula": "C6H9Cl3O", "space_group": "P2_1/c", "property": "effective masses", "method": {"name": "r²SCAN+rVV10 without spin–orbit coupling or phonons, as the bare bands' conductivity masses, averaged over each edge's carriers at 300 K", "program": "The DFT code and BoltzTraP2 26.3.1"}, "notes": ["A carrier's mass is the harmonic mean over directions.", "The distance to the next band is the least at one k-point, among the states within 0.1 eV of the edge.", "A density-of-states mass gives the effective density of states at 300 K, and can lie under the conductivity mass where a band isn't parabolic.", "Values are capped at 50 mₑ. A heavier mass is only rough, and the interpolation's noise can make it far too light.", "Coordinates of k are in the reciprocal axes of the conventional cell.", "The remaining notes are on the crystal's structure and ground state.", "In a crystal of molecules, the gap in r²SCAN+rVV10 was typically 35 to 45% narrower than by G₀W₀ in our tests."], "caution": "The crystal's structure or ground state is in some doubt; see the notes after the results.", "values": {"electron_mass_mₑ": 9.6, "electron_masses_by_direction_mₑ": {"along b": 4.2, "at 3° from a": 18, "at 3° from the normal to the ab plane": 47}, "electron_density_of_states_mass_mₑ": 13, "effective_density_of_conduction_states_at_300_K_per_cm3": 1.1e+21, "conduction_bottom_at": "zone-boundary point k = (0, 0.5, 0)", "distance_to_the_next_conduction_band_eV": 0.0, "hole_mass_mₑ": "over 50", "hole_masses_by_direction_mₑ": {"along b": 43, "at 18° from c": 43, "at 18° from the normal to the bc plane": "over 50"}, "hole_density_of_states_mass_mₑ": 24, "effective_density_of_valence_states_at_300_K_per_cm3": 2.9e+21, "valence_top_at": "Γ", "distance_to_the_next_valence_band_eV": 0.0}, "structure": {"cell": {"a": 9.745, "b": 9.215, "c": 12.07, "beta": 127.33}, "sites": [["C", "4e", 0.1279, 0.1722, 0.3944], ["C", "4e", 0.1931, 0.1866, 0.9749], ["C", "4e", 0.2077, 0.1527, 0.3198], ["C", "4e", 0.2315, 0.679, 0.0565], ["C", "4e", 0.2819, 0.1982, 0.8276], ["C", "4e", 0.3383, 0.1387, 0.9685], ["H", "4e", 0.0846, 0.1101, 0.9178], ["H", "4e", 0.1151, 0.1065, 0.2161], ["H", "4e", 0.1106, 0.629, 0.0224], ["H", "4e", 0.1818, 0.1282, 0.7434], ["H", "4e", 0.2274, 0.1992, 0.0788], ["H", "4e", 0.3124, 0.0733, 0.3812], ["H", "4e", 0.358, 0.0217, 0.9778], ["H", "4e", 0.3882, 0.2035, 0.8206], ["H", "4e", 0.4595, 0.1898, 0.0529], ["O", "4e", 0.0277, 0.0892, 0.3899], ["Cl", "4e", 0.2239, 0.723, 0.9105], ["Cl", "4e", 0.2586, 0.6609, 0.6504], ["Cl", "4e", 0.3997, 0.5542, 0.1662]], "relaxed_in": "r²SCAN+rVV10", "starting_structure": "a measured one from the Crystallography Open Database"}, "ground_state": {"method": "r²SCAN+rVV10", "program": "dft", "energy_above_hull_meV_per_atom": 181, "magnetic_order": "none"}, "notes_on_the_results": {"notes": ["Two bands meet at the conduction bottom, to within 5 meV.", "Holes, whose edge lies at Γ: 43.3 mₑ along b, 43.4 at 18° from c and 130 at 18° from the normal to the bc plane, with a harmonic mean of 56. Their density-of-states mass, with all bands and valleys, is 23.7 mₑ. At the edge's own wavevector, the next band lies 0.06 eV lower. Among the states within 0.1 eV of the edge, that vertical distance falls to zero.", "The remaining notes are on the crystal's structure and ground state.", "The crystal's relaxation moved far from the starting structure.", "Its volume ends 8% smaller than in the measured structure from which it began. The calculation leaves out thermal and zero-point expansion."], "on_the_method": {"known_error": "We have no test on crystals of molecules or on bands as narrow as its electrons' and holes', whose masses depend strongly on the functional, and whose real carriers often hop as small polarons."}}, "run_times": {"this_property": ["r²SCAN+rVV10 single point with band energies, 6 runs (76 atoms, 12 k-points): from 9 s (bands at 2 k-points) to 2.7 min (bands at 320 k-points) on 16 vCPUs, summing to 6.0 min.", "BoltzTraP2, band interpolation and Boltzmann transport (76 atoms, 12 bands, 289 irreducible k-points): 6 s on 4 vCPUs (AMD EPYC).", "Together these used 96 vCPU-minutes."]}}